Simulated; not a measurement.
{"formula": "Ba2CdAsP", "space_group": "Cmc2_1", "property": "refractive index and optical absorption", "method": {"name": "r²SCAN+rVV10 by independent particles, moved to HSE06's gap, without excitons, local fields, phonons or spin–orbit coupling", "program": "dft", "known_error": "In our tests on 54 crystals with direct gaps over 1.2 eV, it missed the refractive index measured below the gap by 3% on average, while Abbe numbers were about a quarter too high, and absorption near the edge was often only half the measured."}, "notes": ["The onsets share the error of HSE06's gap. In our tests on 150 semiconductors to which it gave 1 to 4 eV, HSE06 missed the measured gap by 0.3 eV on average, and was up to about 1 eV too narrow in ionic ones."], "caution": "Some of these results are doubtful; see the notes after them.", "values": {"refractive_index_at_long_wavelengths": 3.01, "electronic_permittivity": 9.05, "refractive_index_at_589_nm": 3.66, "refractive_index_at_589_nm_by_polarisation": {"along a": 3.72, "along b": 3.58, "along c": 3.67}, "birefringence_at_long_wavelengths": 0.034, "birefringence_at_589_nm": 0.136, "abbe_number": null, "onset_of_direct_absorption_at_1_per_μm_eV": 1.42, "onset_above_band_gap_eV": 0.28, "onset_of_direct_absorption_at_10_per_μm_eV": 2.2, "direct_absorption_at_589_nm_per_μm": 8.0, "efficiency_of_an_ideal_solar_cell_0.5_μm_thick_by_direct_absorption_percent": 25.8}, "structure": {"cell": {"a": 4.523, "b": 17.112, "c": 8.079}, "sites": [["Ba", "4a", 0, 0.0414, 0], ["Ba", "4a", 0, 0.2073, 0.3437], ["Cd", "4a", 0, 0.4043, 0.149], ["As", "4a", 0, 0.4391, 0.8019], ["P", "4a", 0, 0.1701, 0.7258]], "relaxed_in": "r²SCAN+rVV10", "starting_structure": "a calculated one, made by putting other elements into a structure from the Materials Project or the Crystallography Open Database and relaxing it with the learned potential PET-OMat"}, "ground_state": {"method": "r²SCAN+rVV10", "program": "dft", "energy_above_hull_meV_per_atom": 0, "magnetic_order": "none"}, "notes_on_the_results": {"notes": ["Every transition is moved up by 0.32 eV, which makes the least direct gap 1.15 eV, as in HSE06. That is also its band gap.", "The transition across r²SCAN+rVV10's least direct gap, at Γ, is weak: its Kane energy 2|p|²/m is 0.46 eV, as a mean over polarisations (1.4 along a, 0.00 along b and 0.00 along c). The first transition at that point whose mean Kane energy is 1 eV or more lies 0.25 eV higher.", "Some polarisation reaches 1 per μm at 1.40 eV, and at 1.64 eV all of them do, a spread of 0.24 eV. By axis, it is first reached at 1.64 eV along a, 1.42 eV along b and 1.40 eV along c.", "Up to 8 eV, the mean ε₂, smoothed by 0.1 eV, has a peak of 14 at 3.7 eV.", "Light of 589 nm lies above the direct gap, so the index there is the real part of a complex one, which we haven't tested and which can change fast with the wavelength. The mean index rises by 0.4406 from 656 to 486 nm, for an Abbe number of 6.0, which doesn't count, since the crystal absorbs at or near those wavelengths.", "Sunlight (AM1.5G) offers 42.6 mA/cm² above the band gap of 1.15 eV, of which a film 500 nm thick on a mirror, with no reflection at its front, absorbs 33.1. With only the radiative loss of a perfect absorber with that gap, a film's efficiency would be 25.8%.", "The remaining notes are on the crystal's structure and ground state.", "At its size, the gap in r²SCAN+rVV10 is typically 20 to 40% too narrow, by our tests, and can be under half the real one."]}, "run_times": {"this_property": ["HSE06 single point with band energies (10 atoms, 48 k-points, bands at 1 k-point): 51 s on 16 vCPUs (Intel Xeon).", "r²SCAN+rVV10 single point with independent-particle optics (10 atoms, 144 k-points, 135 bands, k·p interpolation between the k-points): 2.7 min on 4 vCPUs (Intel Xeon).", "r²SCAN+rVV10 single point with independent-particle optics (10 atoms, 144 k-points, 1 k-point for the optics, 37 empty bands): 2.0 min on 4 vCPUs (Intel Xeon).", "Together these used 32 vCPU-minutes."]}}